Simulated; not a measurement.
{"material": "amorphous Zr₅₃Hf₄₇ oxide", "family": "amorphous high-κ oxides", "design": {"base": "Zr", "second": "Hf", "second_percent": 47, "third": null, "third_percent": 0, "fourth": null, "fourth_percent": 0, "nitrogen": 0}, "nominal_atomic_percent": {"Hf": 15.67, "O": 66.67, "Zr": 17.67}, "method": "One cell of this glass, which learned potentials quenched from the melt and DFT then relaxed. One cell's values scatter about the glass's. Springs kept the hot anions from pairing. So fast a quench leaves more disorder than a real glass has, and the composition may really crystallise or unmix. VASP then calculated the cells in r²SCAN+rVV10 at one k-point, without spin. A cell counts as relaxed if no force is over 0.15 eV/Å. A learned potential proposes how the ions follow a strain or a field, and directions in which it slides are pinned. That can leave one cell's modulus a fifth too high. The moduli are Voigt's averages, an upper bound. Neighbours are counted within 1.32 times the cation's usual distance to its three nearest anions, and their means are over the cations. The mean bond length averages each kind of bond's median. The formation energy is from the elements' crystals and molecules, whose runs had their own cutoff and k-meshes, with no correction. The electrons' responses are plain r²SCAN's. The spectrum is of independent electrons on a finer mesh, with the empty bands raised by HSE06's shift. Tauc's line is fitted where α is 30,000 to 200,000 per cm, and no gap is given where it ends well below the cells' lowest transitions. The index is at 633 nm, from ε∞ in a finite field, with that spectrum's dispersion.", "check_against_measurements": {"summary": "Against measurements on dense films and bulk glasses of oxides and oxynitrides, this method's mean error, and its root-mean-square error in a change, were: density 1% low and 5% (45 cases); Young's modulus 18% low and 21% (29 cases); index 1% high and 3% (34 cases); dielectric constant κ 3% low and 37% (76 cases); Tauc gap 13% low and 23% (31 cases, and 1 with no value). Over amorphous materials of all sorts, they were 1% high and 2% for 50 bond lengths, and 1% high and 13% for 53 coordination numbers. No formation energy or thermal conductivity was compared.", "properties": {"density": {"bar": "met", "least_change_taken_as_resolved": "12%"}, "Young's modulus": {"bar": "missed, with an error in a change of 21% (23% among films), against a bar of 11% and 64% for predicting no change", "least_change_taken_as_resolved": "26%"}, "refractive index": {"bar": "missed, with an error in a change of 4.1% among films, against a bar of 3.5% and 19% for predicting no change", "least_change_taken_as_resolved": "7%"}, "dielectric constant κ": {"bar": "missed, with an error in a change of 37% (45% among films), against a bar of 15% and 90% for predicting no change", "least_change_taken_as_resolved": "57%"}, "Tauc gap": {"bar": "missed, with an error in a change of 23%, against a bar of 9% and 39% for predicting no change", "least_change_taken_as_resolved": "26%"}, "mean bond length": {"bar": "missed, with an error in a change of 2.7% among films, against a bar of 2% and 22% for predicting no change", "least_change_taken_as_resolved": "4%"}, "mean coordination number": {"bar": "missed, with an error in a change of 13% (15% among films), against a bar of 10% and 69% for predicting no change", "least_change_taken_as_resolved": "17%"}}}, "known_limit": "In the comparison with measurements, five of nine films with much La or Zr had a calculated κ of 1.6 to 1.8 times the measured one, though two of LaLuO₃ had a third too little. So a rise in κ that comes from adding either may not be real.", "atoms_in_the_cell": {"Hf": 16, "O": 68, "Zr": 18}, "density_g_per_cm3": 7.21, "youngs_modulus_gpa": 129.058, "mean_coordination": 6.382, "mean_bond_length_angstrom": 2.118, "formation_energy_ev_per_atom": -3.668, "static_dielectric_constant": 19.235, "refractive_index": 2.125, "tauc_gap_ev": 5.141, "bulk_modulus_gpa": 105.698, "shear_modulus_gpa": 49.772, "electronic_dielectric_constant": 4.369, "hse06_gap_between_levels_at_gamma_ev": 4.814, "failures": [], "structure_from_the_learned_potential": {"cubic_cell_side_angstrom": 10.906, "positions_angstrom": {"Hf": [[4.878, 10.44, 8.309], [2.701, 4.795, 2.683], [9.914, 1.492, 6.879], [0.76, 7.439, 2.371], [6.426, 7.768, 9.971], [6.68, 8.071, 6.702], [1.005, 9.625, 7.614], [5.509, 10.545, 0.68], [7.165, 5.017, 5.849], [6.701, 2.344, 7.543], [2.743, 2.065, 1.273], [8.729, 5.917, 3.173], [6.217, 0.343, 5.156], [2.325, 4.207, 9.734], [0.333, 6.757, 9.772], [2.041, 7.562, 5.251]], "O": [[4.523, 8.868, 1.987], [4.692, 9.184, 10.103], [5.834, 3.65, 6.289], [9.028, 3.547, 10.308], [0.579, 4.868, 10.678], [3.88, 2.957, 2.827], [2.983, 2.283, 10.129], [1.023, 0.589, 6.922], [2.125, 3.164, 7.947], [5.576, 9.653, 6.337], [3.164, 5.922, 6.22], [1.878, 6.308, 3.712], [9.792, 10.242, 2.382], [10.496, 8.198, 8.41], [0.505, 10.349, 9.503], [8.488, 7.888, 10.179], [3.808, 8.245, 4.323], [0.098, 2.981, 5.891], [9.224, 10.248, 0.016], [7.082, 4.727, 3.867], [1.846, 9.277, 1.276], [8.139, 1.023, 8.913], [1.271, 3.347, 2.112], [1.021, 1.362, 0.28], [6.571, 3.35, 9.343], [2.316, 6.548, 1.317], [1.643, 5.652, 8.417], [2.941, 10.669, 8.427], [9.026, 5.717, 5.177], [4.66, 5.476, 2.932], [9.711, 7.886, 3.202], [7.777, 10.328, 4.139], [8.282, 3.737, 7.206], [7.025, 9.256, 8.509], [1.759, 0.836, 2.949], [6.104, 6.813, 5.234], [6.802, 8.999, 0.673], [8.443, 4.71, 1.627], [0.213, 8.574, 5.904], [10.642, 2.096, 8.599], [3.817, 0.385, 1.419], [9.761, 10.381, 7.247], [7.839, 1.292, 6.234], [2.588, 8.411, 7.042], [6.948, 5.793, 10.039], [10.002, 5.76, 8.483], [10.63, 5.625, 2.398], [5.689, 0.658, 9.858], [5.263, 1.072, 7.034], [6.129, 3.262, 0.998], [0.598, 6.098, 6.021], [1.355, 8.919, 3.753], [2.193, 7.716, 9.633], [7.065, 0.691, 1.377], [10.642, 7.856, 0.595], [5.301, 7.427, 8.161], [6.809, 1.897, 3.753], [8.528, 8.408, 5.918], [4.544, 0.115, 4.118], [10.174, 0.681, 4.63], [7.709, 6.354, 7.404], [3.387, 4.219, 0.682], [7.308, 7.31, 2.545], [4.93, 6.718, 0.215], [9.839, 2.848, 3.222], [2.115, 3.78, 4.532], [9.276, 1.822, 1.097], [4.073, 5.014, 9.101]], "Zr": [[8.962, 9.773, 8.997], [9.819, 6.915, 6.698], [3.388, 6.749, 7.997], [5.346, 4.692, 10.64], [1.543, 1.34, 8.908], [8.33, 4.775, 8.952], [3.329, 8.034, 0.39], [5.806, 3.435, 2.941], [5.345, 7.283, 3.351], [9.736, 9.565, 4.573], [0.696, 2.311, 3.998], [8.614, 1.141, 2.932], [3.13, 10.07, 3.139], [1.592, 4.374, 6.397], [0.27, 10.531, 0.677], [10.14, 3.822, 1.207], [7.682, 1.923, 10.65], [8.69, 8.609, 1.268]]}}, "structure_relaxed_by_dft": {"cubic_cell_side_angstrom": 10.876, "positions_angstrom": {"Hf": [[4.872, 10.365, 8.269], [2.66, 4.792, 2.664], [9.875, 1.491, 6.86], [0.749, 7.431, 2.377], [6.406, 7.736, 9.947], [6.671, 8.027, 6.671], [1.021, 9.599, 7.627], [5.496, 10.512, 0.67], [7.165, 4.991, 5.808], [6.656, 2.329, 7.534], [2.741, 2.073, 1.246], [8.742, 5.885, 3.163], [6.185, 0.342, 5.152], [2.335, 4.195, 9.7], [0.335, 6.736, 9.757], [2.054, 7.567, 5.243]], "O": [[4.505, 8.872, 1.961], [4.672, 9.152, 10.065], [5.828, 3.601, 6.206], [9.011, 3.495, 10.268], [0.578, 4.852, 10.649], [3.813, 2.938, 2.827], [3.047, 2.28, 10.075], [1.028, 0.584, 6.898], [2.141, 3.156, 7.922], [5.553, 9.603, 6.308], [3.171, 5.912, 6.202], [1.903, 6.33, 3.699], [9.746, 10.2, 2.398], [10.475, 8.167, 8.398], [0.469, 10.334, 9.499], [8.462, 7.858, 10.134], [3.799, 8.248, 4.286], [0.091, 2.983, 5.878], [9.175, 10.228, 0.027], [7.105, 4.692, 3.822], [1.806, 9.265, 1.268], [8.147, 1.009, 8.874], [1.245, 3.331, 2.094], [1.037, 1.416, 0.211], [6.539, 3.32, 9.348], [2.289, 6.533, 1.289], [1.642, 5.634, 8.391], [2.924, 10.62, 8.422], [9.026, 5.677, 5.177], [4.635, 5.439, 2.936], [9.69, 7.846, 3.211], [7.748, 10.285, 4.149], [8.251, 3.699, 7.194], [6.997, 9.236, 8.479], [1.685, 0.828, 2.871], [6.098, 6.776, 5.196], [6.781, 8.968, 0.669], [8.47, 4.797, 1.526], [0.231, 8.558, 5.914], [10.628, 2.104, 8.56], [3.807, 0.394, 1.406], [9.739, 10.347, 7.209], [7.793, 1.275, 6.225], [2.616, 8.403, 7.027], [6.913, 5.767, 9.998], [9.979, 5.731, 8.466], [10.657, 5.585, 2.444], [5.7, 0.634, 9.811], [5.234, 1.048, 7.015], [6.133, 3.272, 1.08], [0.613, 6.097, 6.0], [1.324, 8.925, 3.757], [2.172, 7.72, 9.594], [7.05, 0.689, 1.383], [10.589, 7.795, 0.601], [5.294, 7.415, 8.136], [6.779, 1.867, 3.757], [8.514, 8.371, 5.903], [4.488, 0.154, 4.123], [10.127, 0.701, 4.619], [7.685, 6.318, 7.383], [3.362, 4.194, 0.685], [7.296, 7.287, 2.547], [4.927, 6.709, 0.272], [9.751, 2.887, 3.225], [2.077, 3.794, 4.498], [9.324, 1.762, 1.099], [4.079, 5.022, 9.103]], "Zr": [[8.947, 9.748, 8.97], [9.807, 6.897, 6.693], [3.386, 6.733, 7.979], [5.339, 4.675, 10.667], [1.564, 1.342, 8.881], [8.306, 4.751, 8.93], [3.301, 8.03, 0.386], [5.735, 3.408, 3.012], [5.332, 7.264, 3.299], [9.725, 9.537, 4.581], [0.656, 2.322, 3.968], [8.574, 1.131, 2.941], [3.101, 10.061, 3.124], [1.585, 4.362, 6.375], [0.234, 10.593, 0.708], [10.129, 3.813, 1.182], [7.688, 1.885, 10.62], [8.667, 8.577, 1.271]]}}, "run_times": ["melt and quench on the learned potential PET-MAD-S 1.6 (with VASP's single points, to correct its pressure), 6 runs (102 atoms): 5,596 to 9,571 s each on 4 vCPUs (AMD EPYC).", "r²SCAN+rVV10 relaxation in VASP, 6 runs (102 atoms): 325 to 470 s each on 16 vCPUs (AMD EPYC, Intel Xeon).", "r²SCAN response to a field in VASP, 4 runs (102 atoms): 915 to 2,223 s each on 16 vCPUs (AMD EPYC, Intel Xeon).", "r²SCAN+rVV10 force constants in VASP, 4 runs (102 atoms): 499 to 1,053 s each on 16 vCPUs (AMD EPYC, Intel Xeon).", "r²SCAN+rVV10 elastic constants in VASP, 6 runs (102 atoms): 938 to 2,240 s each on 16 vCPUs (AMD EPYC, Intel Xeon).", "HSE06 levels in VASP, 4 runs (102 atoms): 191 to 366 s each on 16 vCPUs (AMD EPYC, Intel Xeon).", "r²SCAN optical spectrum in VASP, 4 runs (102 atoms): 619 to 1,322 s each on 16 vCPUs (AMD EPYC, Intel Xeon)."]}